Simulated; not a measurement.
{"material": "amorphous Hf₄₂Al₃₄Ta₂₄ oxide", "family": "optical oxide films and glasses", "design": {"base": "Hf", "second": "Ta", "second_percent": 24, "third": "Al", "third_percent": 34, "fourth": null, "fourth_percent": 0}, "nominal_atomic_percent": {"Al": 11.53, "Hf": 14.24, "O": 66.1, "Ta": 8.14}, "method": "The learned potential PET-MAD-S 1.6 cooled 6 melts of about 101 atoms (starting temperature 4200 to 4400 K) at 92 to 97 K/ps, with its pressure corrected to DFT's, to 45% of their starting temperature, and then to 300 K in a few ps. r²SCAN+rVV10 then relaxed each glass's atoms and volume at 0 K. Springs kept the hot anions from pairing. So fast a quench leaves more disorder than a real glass has, and the composition may really crystallise or unmix. VASP then calculated the cells in r²SCAN+rVV10 at one k-point, without spin. A cell counts as relaxed if no force is over 0.15 eV/Å. A learned potential proposes how the ions follow a strain or a field, and directions in which it slides are pinned. That can leave one cell's modulus a fifth too high. The moduli are Voigt's averages, an upper bound. Neighbours are counted within 1.32 times the cation's usual distance to its three nearest anions, and their means are over the cations. The mean bond length averages each kind of bond's median. The formation energy is from the elements' crystals and molecules, whose runs had their own cutoff and k-meshes, with no correction. The electrons' responses are plain r²SCAN's. The spectrum is of independent electrons on a finer mesh, with the empty bands raised by HSE06's shift. Tauc's line is fitted where α is 30,000 to 200,000 per cm, and no gap is given where it ends well below the cells' lowest transitions. The index is at 633 nm, from ε∞ in a finite field, with that spectrum's dispersion.", "check_against_measurements": {"summary": "Against measurements on dense films and bulk glasses of oxides and oxynitrides, this method's mean error, and its root-mean-square error in a change, were: density 1% low and 5% (45 cases); Young's modulus 18% low and 21% (29 cases); index 1% high and 3% (34 cases); dielectric constant κ 3% low and 37% (76 cases); Tauc gap 13% low and 23% (31 cases, and 1 with no value). Over amorphous materials of all sorts, they were 1% high and 2% for 50 bond lengths, and 1% high and 13% for 53 coordination numbers. No formation energy or thermal conductivity was compared.", "properties": {"density": {"bar": "met", "least_change_taken_as_resolved": "12%"}, "Young's modulus": {"bar": "missed, with an error in a change of 21% (23% among films), against a bar of 11% and 64% for predicting no change", "least_change_taken_as_resolved": "26%"}, "refractive index": {"bar": "missed, with an error in a change of 4.1% among films, against a bar of 3.5% and 19% for predicting no change", "least_change_taken_as_resolved": "7%"}, "dielectric constant κ": {"bar": "missed, with an error in a change of 37% (45% among films), against a bar of 15% and 90% for predicting no change", "least_change_taken_as_resolved": "57%"}, "Tauc gap": {"bar": "missed, with an error in a change of 23%, against a bar of 9% and 39% for predicting no change", "least_change_taken_as_resolved": "26%"}, "mean bond length": {"bar": "missed, with an error in a change of 2.7% among films, against a bar of 2% and 22% for predicting no change", "least_change_taken_as_resolved": "4%"}, "mean coordination number": {"bar": "missed, with an error in a change of 13% (15% among films), against a bar of 10% and 69% for predicting no change", "least_change_taken_as_resolved": "17%"}}}, "density_g_per_cm3": {"mean": 7.344, "standard_error": 0.059, "cells": 6}, "youngs_modulus_gpa": {"mean": 135.367, "standard_error": 3.795, "cells": 5}, "refractive_index": {"mean": 1.992, "standard_error": 0.007, "cells": 4}, "static_dielectric_constant": {"mean": 15.489, "standard_error": 0.476, "cells": 4}, "tauc_gap_ev": {"mean": 4.952, "standard_error": 0.041, "cells": 4}, "mean_coordination": {"mean": 5.646, "standard_error": 0.046, "cells": 6}, "mean_bond_length_angstrom": {"mean": 1.99, "standard_error": 0.002, "cells": 6}, "formation_energy_ev_per_atom": {"mean": -3.379, "standard_error": 0.006, "cells": 6}, "reuss_lower_bound_on_youngs_modulus_gpa": 125.22, "neighbours": {"Al": {"O": {"number": 4.614, "median_distance_angstrom": 1.804}}, "Hf": {"O": {"number": 6.395, "median_distance_angstrom": 2.107}}, "O": {"Al": {"number": 0.803, "median_distance_angstrom": 1.804}, "Hf": {"number": 1.368, "median_distance_angstrom": 2.107}, "Ta": {"number": 0.721, "median_distance_angstrom": 1.975}}, "Ta": {"O": {"number": 5.8, "median_distance_angstrom": 1.975}}}, "spectrum": {"note": "Near and below the gap it includes the defect states that so fast a quench leaves.", "photon_energy_ev": [4.0, 4.5, 5.0, 5.5, 6.0, 6.5, 7.0, 7.5, 8.0], "epsilon_2": [0.0, 0.001, 0.045, 0.316, 1.047, 1.962, 3.071, 3.744, 4.161]}, "notes_on_the_results": {"remarks": ["Cell 3 gave no elastic constants. They came out unstable, which this method's noise can cause.", "HSE06's highest filled and lowest empty levels at Γ, which may be a defect's, lie 4.69, 4.84, 4.48, 5.01 eV apart in the cells. It puts the six levels on each side of the gap 1.11 eV further apart, on average, than r²SCAN does.", "Tauc's line is fitted to the cells' mean r²SCAN spectrum of independent electrons, raised by that much, where α is 30,000 to 200,000 cm⁻¹. α first reaches 10,000 cm⁻¹ at 5.20 eV and 100,000 cm⁻¹ at 5.85 eV.", "The cells' own indices are 1.973, 1.996, 2.004, 1.993, and those cells' mean density is 7.394 g/cm³."]}, "run_times": ["melt and quench on the learned potential PET-MAD-S 1.6 (with VASP's single points, to correct its pressure), 6 runs (100 to 103 atoms): 6,403 to 7,068 s each on 4 vCPUs (AMD EPYC).", "r²SCAN+rVV10 relaxation in VASP, 6 runs (100 to 103 atoms): 319 to 716 s each on 16 vCPUs (AMD EPYC, Intel Xeon).", "r²SCAN response to a field in VASP, 4 runs (100 to 103 atoms): 812 to 1,871 s each on 16 vCPUs (AMD EPYC, Intel Xeon).", "r²SCAN+rVV10 force constants in VASP, 4 runs (100 to 103 atoms): 735 to 904 s each on 16 vCPUs (AMD EPYC).", "r²SCAN+rVV10 elastic constants in VASP, 5 runs (100 to 103 atoms): 893 to 1,681 s each on 16 vCPUs (AMD EPYC).", "HSE06 levels in VASP, 4 runs (100 to 103 atoms): 179 to 227 s each on 16 vCPUs (AMD EPYC, Intel Xeon).", "r²SCAN optical spectrum in VASP, 4 runs (100 to 103 atoms): 472 to 855 s each on 16 vCPUs (AMD EPYC, Intel Xeon).", "r²SCAN+rVV10 elastic constants in VASP, with no result: 993 s on 16 vCPUs (AMD EPYC)."]}